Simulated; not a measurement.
{"formula": "Ba3P2S8", "space_group": "P-3m1", "property": "spin–orbit splittings at the band edges", "method": {"name": "r²SCAN with spin–orbit coupling", "program": "dft", "known_error": "In our tests on 11 semiconductors with no atom heavier than tellurium, r²SCAN's split-off energies were typically 5% under the measured ones (in Carrier and Wei, arXiv:cond-mat/0403409), while its gaps are usually too narrow, and its spin splittings have had only one test against measurement (Sakano et al., arXiv:1205.3005)."}, "notes": ["The bands, and so the gap, were made self-consistent with spin–orbit coupling, with no atom moved.", "The crystal has an inversion, which with time reversal keeps every level twofold, so no band's spins are split.", "The remaining notes are on the crystal's structure and ground state.", "The gap in r²SCAN+rVV10 is typically 20 to 30% too narrow, by our tests."], "structure": {"cell": {"a": 6.624, "c": 8.668}, "sites": [["Ba", "1a", 0, 0, 0], ["Ba", "2d", "1/3", "2/3", 0.3688], ["P", "2d", "1/3", "2/3", 0.7828], ["S", "2d", "1/3", "2/3", 0.0149], ["S", "6i", 0.1689, 0.8311, 0.692]], "relaxed_in": "r²SCAN+rVV10", "starting_structure": "a calculated one from the Materials Project"}, "values": {"r²SCAN_gap_without_the_coupling_eV": 2.33, "r²SCAN_gap_with_the_coupling_eV": 2.33, "valence_top_at": "Γ", "conduction_bottom_at": "A", "valence_spin_splitting_meV": 0, "valence_spin_splitting_coefficient_α_eV_Å": 0, "conduction_spin_splitting_meV": 0, "conduction_spin_splitting_coefficient_α_eV_Å": 0}, "ground_state": {"method": "r²SCAN+rVV10", "program": "dft", "energy_above_hull_meV_per_atom": 0, "magnetic_order": "none"}, "notes_on_the_results": {"notes": ["Without the coupling, neither edge is a threefold level that lies clear of the other bands, so no split-off energy is given."]}, "run_times": {"this_property": ["r²SCAN single point, 2 runs (13 atoms): 3 s (36 k-points) and 8 s (144 k-points) on 4 vCPUs (AMD EPYC).", "r²SCAN single point with band energies, 2 runs (13 atoms, 36 k-points): 5 s (bands at 12 k-points) and 23 s (bands at 46 k-points) on 4 vCPUs.", "r²SCAN+SOC single point with band energies (13 atoms, 36 k-points, with a search for the band edges): 70 s on 16 vCPUs (AMD EPYC).", "Together these used 21 vCPU-minutes."]}}